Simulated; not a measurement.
{"formula": "Sc12Fe6Sn", "space_group": "Im-3", "property": "electric field gradients and quadrupole couplings", "method": {"name": "r²SCAN", "program": "dft", "known_error": "In our tests on 74 crystals, none a known magnet or with a U, 83 quadrupole couplings lay typically 10% from the measured ones, but small ones can be far off, and in four salts with nearly degenerate d orbitals Fe's Mössbauer splittings were mostly 1.6 to 3 times too large."}, "notes": ["The gradients are for atoms at rest. Vzz is the tensor's principal value of largest size. A coupling is the size of eQVzz/h, for the isotope's tabulated quadrupole moment Q (Stone, IAEA, INDC(NDS)-0833, 2021).", "Spin–orbit coupling is left out, which can move the gradients at and beside Sn. In our tests it moved some heavy elements' by next to nothing, and Bi's in Bi₂Se₃ by over half.", "The gradients are those of the magnetic state, whose order, uneven filling of the orbitals or slight distortion can give a site a gradient or an asymmetry that the structure's symmetry forbids. Where it makes a site's atoms differ, the largest is given. An NQR line leaves out the hyperfine field of that order, which would split it.", "The remaining notes are on the crystal's structure and ground state.", "r²SCAN puts the magnetic metals Cr, Fe and Co too low in energy beside many of their compounds, so one that has been made can seem unstable, most of all where that element is among its competing phases.", "r²SCAN can give a metal moments that are too large, or that the real one lacks, and can choose the wrong order."], "caution": "Some of these results are doubtful; see the notes after them.", "values": {"sites": {"Sc": {"Vzz_1e21_V_per_m2": -2.9, "asymmetry": 0.22, "Vzz_axis": "at 79° to its shortest bond (to Fe)", "isotope": "45Sc", "quadrupole_coupling_size_MHz": 15.4, "highest_NQR_line_MHz": 3.29}, "Fe": {"Vzz_1e21_V_per_m2": -4.95, "asymmetry": 0.31}, "Sn": {"Vzz_1e21_V_per_m2": 0.0}}}, "structure": {"cell": {"a": 9.097}, "sites": [["Sc", "24g", 0, 0.1957, 0.2933], ["Fe", "12e", 0.1173, 0, 0.5], ["Sn", "2a", 0, 0, 0]], "relaxed_in": "r²SCAN", "starting_structure": "a calculated one from the Alexandria database"}, "ground_state": {"method": "r²SCAN", "program": "dft", "energy_above_hull_meV_per_atom": 95, "magnetic_order": "ferromagnetic"}, "notes_on_the_results": {"notes": ["At Fe, a coarser mesh of k-points may change the gradient by up to a quarter, or by 0.04 × 10²¹ V/m² where it is small."]}, "run_times": {"this_property": ["r²SCAN single point with electric field gradients, 2 runs (19 atoms, spin-polarised): 57 s (8×8×8 k-mesh) and 58 s (256 k-points) on 16 vCPUs (Intel Xeon)."]}}